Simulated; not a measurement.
{"formula": "TiSe2", "space_group": "P6_3/mmc", "property": "relaxed structure and formation energy", "method": {"name": "r²SCAN+rVV10", "program": "dft", "known_error": "On layered crystals in our tests, it missed measured formation enthalpies by 0.08 eV per atom and volumes by 1.9% on average. Its competing phases and elements may have used any of our builds. Put on one zero, their energies agreed within 0.13 meV per atom in nine of ten, but about one magnetic run in fifty ended in another state."}, "notes": ["A learned potential took the relaxation's first steps, and DFT finished it. No distortion of lower symmetry was looked for, except any that an order of spins or orbitals brings, so the crystal may be unstable against one.", "The hull is built from a list of measured and predicted phases of these elements, in the same method. Most of those were relaxed by a learned potential and then loosely by DFT, which in a few left the potential's cell as it was.", "In our tests the cohesive energies of 22 transition metals missed by 0.4 eV per atom on average, and a compound carries its elements' errors in proportion.", "The states at the Fermi level are averaged over about 0.1 eV.", "A label such as Ti1 counts that element's sites, in the structure's order.", "The formation energy is relative to ω-Ti (lower in r²SCAN+rVV10 than its usual form) and trigonal Se."], "values": {"formation_energy_eV_per_atom": -1.238, "energy_above_hull_meV_per_atom": 66, "cohesive_energy_eV_per_atom": 4.68, "band_gap_eV": 0.0, "states_at_fermi_level_per_eV_per_atom": 0.29, "unenhanced_sommerfeld_coefficient_mJ_per_K2_per_mol_of_atoms": 0.69, "density_g_per_cm3": 5.2, "volume_Å3_per_atom": 21.91, "magnetic_order": "none", "dimensions_of_bonding": 2, "is_polar": false, "nearest_neighbours_Å": {"Ti–Se": 2.54}, "neighbours": {"Ti1": "6 Se at 2.54 Å [TiSe₆ octahedron]", "Ti2": "6 Se at 2.58 Å [TiSe₆ trigonal prism]", "Se1": "3 Ti at 2.54 Å", "Se2": "3 Ti at 2.58 Å"}, "shortest_distances_of_other_pairs_Å": {"Ti–Ti": 3.51}, "lowest_mixture_of_other_formulas": [{"formula": "Ti13Se24", "space_group": "P-1", "share_of_atoms": 0.822, "formation_energy_eV_per_atom": -1.328, "structure_is_by_analogy": true}, {"formula": "TiSe3", "space_group": "P2_1/m", "share_of_atoms": 0.178, "formation_energy_eV_per_atom": -0.967, "structure_is_by_analogy": true}], "energy_above_that_mixture_meV_per_atom": 25}, "measured": ["Measured on TiSe2 (P-3m1): band gap 0.07 eV.", "Measured on TiSe2 (1T, normal state (1x1x1), P-3m1): band gap 0.08 eV (300 K, ARPES).", "Measured on TiSe2 (P-3m1): cohesive energy 4.49 eV per atom (heats of formation).", "Measured on TiSe2 (hexagonal, P-3m1): density 5.26 g/cm³.", "Measured on TiSe2 (P-3m1): volume 21.80 Å³/atom (diffraction)."], "structure": {"cell": {"a": 3.513, "c": 24.598}, "sites": [["Ti", "2a", 0, 0, 0], ["Ti", "2b", 0, 0, 0.25], ["Se", "4f", "1/3", "2/3", 0.0623], ["Se", "4f", "1/3", "2/3", 0.6854]], "relaxed_in": "r²SCAN+rVV10", "before_relaxation": {"source": "a calculated one from the Alexandria database", "space_group": "P6_3/mmc", "cell": {"a": 3.515, "c": 26.366}, "sites": [["Ti", "2a", 0, 0, 0], ["Ti", "2b", 0, 0, 0.25], ["Se", "4f", "1/3", "2/3", 0.0592], ["Se", "4f", "1/3", "2/3", 0.6888]]}}, "notes_on_the_results": {"notes": ["Through its 6 Se, each Ti shares edges with 6 Ti.", "The strongest bonds, judged by their lengths, form layers, and the shortest contact between those is Se–Se at 3.64 Å.", "The crystal lies 66 meV per atom above another structure of this formula, in space group P-3m1. That structure has a formation energy of −1.305 eV per atom and 22.1 Å³ per atom, and is listed with 9 atoms in its primitive cell. On its own mesh of k-points, that structure's gap is zero in r²SCAN+rVV10.", "No lower state came from starting with parallel spins.", "It has no gap, as the valence and conduction bands overlap, by at least 0.41 eV."]}, "run_times": {"relaxation_and_ground_state": ["The learned potential PET-MAD, first guess at the structure, which DFT may not use (12 atoms): 10 s on 4 vCPUs (Intel Xeon).", "r²SCAN+rVV10 single point, 4 runs (12 atoms): from 21 s (200 k-points, light settings) to 37 s (200 k-points, spin-polarised, light settings) on 4 vCPUs (Intel Xeon), summing to 1.9 min.", "r²SCAN+rVV10 relaxation, 2 runs (12 atoms): 17 s (392 k-points, 2 steps) and 24 s (242 k-points, 7 steps) on 16 vCPUs (Intel Xeon).", "r²SCAN+rVV10 single point with band energies, 2 runs (12 atoms, 242 k-points): 17 s (bands at 104 k-points) and 27 s (bands at 279 k-points) on 16 vCPUs (Intel Xeon).", "r²SCAN+rVV10 single point with band energies (12 atoms, 242 k-points, bands at 18 k-points): 36 s on 4 vCPUs (Intel Xeon).", "Together these used 34 vCPU-minutes."]}}